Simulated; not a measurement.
{"formula": "MnSO4", "space_group": "F-43m", "property": "band gap and magnetic moments under pressure", "method": {"name": "r²SCAN+U (U = 1.7 eV on Mn), from cells of slightly less and more volume with the shape and atoms relaxed, at 0 K", "program": "dft", "known_error": "In our tests of r²SCAN on nine mostly stiff crystals without moments, the gap's dE/d ln V was on average 1.0 eV from the measured one and its dE/dP 7 meV per GPa, though a soft crystal's error per GPa can be many times that, and those tests say nothing of a magnet's slopes."}, "notes": ["The remaining notes are on the crystal's structure and ground state.", "In our tests on oxides of divalent Mn or Ni, the gap in r²SCAN with a U was mostly too narrow, by up to 1.8 eV.", "r²SCAN+U can choose the wrong magnetic order, or give one to a crystal that really has none."], "caution": "Some of these results are doubtful; see the notes after them.", "structure": {"cell": {"a": 8.04}, "sites": [["Mn", "4a", 0, 0, 0], ["S", "4c", 0.25, 0.25, 0.25], ["O", "16e", 0.1445, 0.1445, 0.1445]], "relaxed_in": "r²SCAN+U (U = 1.7 eV on Mn)", "starting_structure": "a calculated one from the Open Quantum Materials Database"}, "values": {"gap_slope_with_pressure_meV_per_GPa": null, "gap_slope_with_log_volume_eV": null, "least_direct_gap_slope_with_log_volume_eV": null, "log_moment_slope_with_log_volume": 0.04, "hydrostatic_bulk_modulus_GPa": 63.9}, "ground_state": {"method": "r²SCAN+U", "program": "dft", "energy_above_hull_meV_per_atom": 104, "band_gap_eV": 5.04, "magnetic_order": "antiferromagnetic"}, "notes_on_the_results": {"notes": ["With 2% less and more volume (steps of 0.02 in ln V), and the shape and atoms relaxed, in the same magnetic order, the pressure changes by +1.34 and −1.21 GPa, which is a bulk modulus of 63.9 GPa.", "The r²SCAN+U gap changes by −45 meV when squeezed and by −15 meV when stretched. Those make no single slope. The squeezed side alone gives a dE/d ln V of 2.24 eV and the stretched side −0.76, and neither counts as a result.", "The least direct gap changes by −45 meV when squeezed and by +26 meV when stretched. Those make no single slope. The squeezed side alone gives a dE/d ln V of 2.26 eV and the stretched side 1.32, and neither counts as a result.", "The integral of the spin density's size, which is 0.83 μB per atom, changes by −0.09% when squeezed and by +0.08% when stretched, so d ln m/d ln V is 0.04.", "A small strain leads to a lower energy, so the structure may be unstable, and these results are for it with its symmetry kept.", "The remaining notes are on the crystal's structure and ground state.", "The crystal lies 104 meV per atom above another structure of this formula, a measured one (COD 1538523) in space group Cmcm."]}, "run_times": {"this_property": ["r²SCAN+U relaxation in a fixed cell, 5 runs (12 atoms, 150 k-points, spin-polarised): from 12 s (2 steps) to 17 s (4 steps) on 16 vCPUs (Intel Xeon), summing to 73 s.", "r²SCAN+U single point with band energies, 3 runs (12 atoms, 150 k-points, spin-polarised): from 9 s (bands at 15 k-points) to 15 s (bands at 26 k-points) on 16 vCPUs (Intel Xeon), summing to 36 s.", "Together these used 29 vCPU-minutes."]}}